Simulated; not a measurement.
{"formula": "Ta2MnRh9", "space_group": "P4/mmm", "property": "electric field gradients and quadrupole couplings", "method": {"name": "r²SCAN", "program": "dft", "known_error": "In our tests on 74 crystals, none a known magnet or with a U, 83 quadrupole couplings lay typically 10% from the measured ones, but small ones can be far off, and in four salts with nearly degenerate d orbitals Fe's Mössbauer splittings were mostly 1.6 to 3 times too large."}, "notes": ["The gradients are for atoms at rest. Vzz is the tensor's principal value of largest size. A coupling is the size of eQVzz/h, for the isotope's tabulated quadrupole moment Q (Stone, IAEA, INDC(NDS)-0833, 2021). A site's number counts its element's sites in the structure's order.", "Spin–orbit coupling is left out, which can move the gradients at and beside Ta. In our tests it moved some heavy elements' by next to nothing, and Bi's in Bi₂Se₃ by over half.", "The gradients are those of the magnetic state, whose order, uneven filling of the orbitals or slight distortion can give a site a gradient or an asymmetry that the structure's symmetry forbids. Where it makes a site's atoms differ, the largest is given. An NQR line leaves out the hyperfine field of that order, which would split it.", "The remaining notes are on the crystal's structure and ground state.", "r²SCAN can give a metal moments that are too large, or that the real one lacks, and can choose the wrong order."], "caution": "Some of these results are doubtful; see the notes after them.", "values": {"sites": {"Ta": {"Vzz_1e21_V_per_m2": -1.73, "asymmetry": 0.0, "isotope": "181Ta", "quadrupole_coupling_size_MHz": 132, "highest_NQR_line_MHz": 28.4}, "Mn": {"Vzz_1e21_V_per_m2": 0.28, "asymmetry": 0.0, "Vzz_axis": "along c", "isotope": "55Mn", "quadrupole_coupling_size_MHz": 2.24, "highest_NQR_line_MHz": 0.672}, "Rh1": {"Vzz_1e21_V_per_m2": null}, "Rh2": {"Vzz_1e21_V_per_m2": -2.76, "asymmetry": 0.25}, "Rh3": {"Vzz_1e21_V_per_m2": -3.39, "asymmetry": 0.0}, "Rh4": {"Vzz_1e21_V_per_m2": -2.25, "asymmetry": 0.18}}}, "structure": {"cell": {"a": 3.851, "c": 11.512}, "sites": [["Ta", "2g", 0, 0, 0.3293], ["Mn", "1a", 0, 0, 0], ["Rh", "1c", 0.5, 0.5, 0], ["Rh", "2e", 0, 0.5, 0.5], ["Rh", "2h", 0.5, 0.5, 0.3332], ["Rh", "4i", 0, 0.5, 0.1661]], "relaxed_in": "r²SCAN", "starting_structure": "a calculated one from the Alexandria database"}, "ground_state": {"method": "r²SCAN", "program": "dft", "energy_above_hull_meV_per_atom": 4, "magnetic_order": "ferromagnetic", "kind_of_order_is_decided_in_this_method": false}, "notes_on_the_results": {"notes": ["In 10²¹ V/m², Vzz comes out as −0.08 (asymmetry 0.00) at Rh1. That isn't given as a value, since it changes much with the k-points.", "At Mn, a coarser mesh of k-points changes the gradient by 9%.", "By Löwdin's projections, Mn's d orbitals hold 5.50 electrons, and dxy + dx²−y² − (dxz + dyz)/2 − dz² is −0.01, with z along the axis of Vzz. These counts move charge from anions to cations, so they compare only between sites with like neighbours, and to about 0.03 electron. A positive imbalance makes Vzz more positive, but uneven p orbitals, which aren't counted, often outweigh it.", "At Ta, Rh2, Rh3 and Rh4, a coarser mesh of k-points may change the gradient by up to a quarter, or by 0.04 × 10²¹ V/m² where it is small.", "The remaining notes are on the crystal's structure and ground state.", "The magnetic order is undecided, since the lowest states are too close to rank with confidence."]}, "run_times": {"this_property": ["r²SCAN single point with electric field gradients, 2 runs (12 atoms, spin-polarised): 19 s (486 k-points) and 51 s (1,152 k-points) on 16 vCPUs (AMD EPYC).", "r²SCAN single point (12 atoms, 648 k-points, spin-polarised): 22 s on 16 vCPUs (AMD EPYC).", "Together these used 25 vCPU-minutes."]}}